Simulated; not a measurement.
{"property": "capture of carriers at a defect's level", "host": "SiGe, ordered as zinc blende (the real alloy is random)", "formula": "SiGe", "space_group": "F-43m", "defect": "P on a site of Ge next to a vacancy of Si", "symbol": "P_Ge–v_Si", "level": "(+1/0)", "series": ["Capture at the levels of P_Ge–v_Si in SiGe, ordered as zinc blende (the real alloy is random)", "Capture at the (+1/0) level of P_Ge in SiGe, ordered as zinc blende (the real alloy is random), alone and with a neighbouring defect", "Capture at the (+1/0) level of v_Si in SiGe, ordered as zinc blende (the real alloy is random), alone and with a neighbouring defect"], "method": "Every value is calculated by DFT, and not measured, in our plane-wave PAW DFT code. Each is under its method's name: the screened hybrid HSE06; DD-r²SCAN, which is r²SCAN with a share of 1/ε∞ = 0.081 of unscreened exact exchange; the middle-range hybrid HISS; or plain r²SCAN, whose gap is too narrow. The cell has 216 sites, on r²SCAN's lattice, with a shifted 2×2×2 k-mesh and smooth cutoffs centred on 360 eV (HSE06 and HISS) and 390 eV (DD-r²SCAN and r²SCAN). The defect's runs and the band edges take large frozen cores for Ge. Each charge's start came from a search of many sites, shapes and spins in r²SCAN and HSE06, on an earlier build. HSE06 relaxed those starts. To find two states that a downhill path joins, one charge's structure is then given the other charge and relaxed. Each method relaxed both states at those spins, and followed each along the line through the minima, with closed shells kept unpolarised. Lower electronic states were searched for at both minima's structures, and not at the other points. The points take a looser SCF tolerance than the default, which moved a test's energy by under 0.2 meV. Where the carrier leaves its orbital on the defect, the difference of the two curves is extended as a straight line. Levels have Kumagai and Oba's correction (Phys. Rev. B 89, 195205), and count from that method's own band edges. Cross-sections follow Alkauskas, Yan and Van de Walle (Phys. Rev. B 90, 075202), on each method's anharmonic curves. All take HSE06's electron–phonon coupling with the bands within 26 meV of the edge, uncorrected for the cell's charge, and a point charge's Sommerfeld factor at HSE06's harmonic mean mass. That analysis is by our own code. There is no spin–orbit coupling, dispersion term, vibrational entropy or narrowing of the gap by vibrations.", "lab_check": {"result": "This kind missed most of the marks that were set before it was compared with measurements. Only its levels passed. The figures are HSE06's, mostly for Si, Ge and GaN, and no gate oxide or silicon nitride was checked.", "levels": "Passed in HSE06 and DD-r²SCAN, and missed in the other two. 55 of 57 were found, and missed by 0.13 eV on average (10% of the gap), and by up to 0.67. DD-r²SCAN's missed by 0.13, HISS's by 0.18 and r²SCAN's by 0.28. Differences within a host missed by 0.14 eV, which is 90% of their mean size, though those over 0.2 eV had the right sign in 93% of pairs. The only three in oxides (Ga₂O₃ and ZnO) were all about 0.4 eV too shallow (34 to 71% of their depth). HSE06's gaps of GaN and AlN are 8% too narrow, and the other hybrids' 5 to 16% too wide. Oxides' gaps may be further off.", "relaxation_energies": "Missed. 20 were too large by 0.17 eV on average (53% of the measured mean), as an offset and not a factor, and the other hybrids' were larger still. In GaN about 0.07 eV of that comes from how the measured ones are defined. Changes within a host were good to 28%, and those over 0.1 eV had the right sign in 96% of pairs. Ten phonon energies were 37% too low, largely as they leave out the ions beyond the cell.", "light": "Missed. All 16 energies were too low, by 0.45 eV on average (17%; DD-r²SCAN's missed by 12% and HISS's by 11%) and by up to 1.3 in ZnO, though changes over 0.2 eV within a host all had the right sign. Ten widths in GaN were within 11% on average, but their order was unreliable.", "cross_sections": "Missed badly. 30 of 44 got a value. The 16 that release under three times their relaxation energy were off by a median factor of 10, and by up to 10⁵. The other 14 were off by a median factor of about 6,000, and by up to 10¹⁰ or more, nearly all too low, as were all 7 at attractive centres.", "barriers": "Missed. The cross-sections' own had a value for only 11, which missed by 0.02 eV on average, or as much as their size. Of the 16 classical barriers on the curves, 8 were under 0.1 eV, and the rest were 0.12 to 2.3 eV. So a high barrier or a small cross-section here doesn't show that the real capture is slow."}, "known_error": "A random sample, of 69 levels of 25 defects, was repeated in HSE06 in a cell about twice as large, at one k-point. In gaps over 2 eV the levels moved by 0.3% of the gap on average, the relaxation energies by 1.5% of their mean and the barriers by 5% of theirs. In narrower gaps those were 1.3%, 7% and 27%, the last mostly in a few cases. Cross-sections typically moved under twofold, but at worst by over 10⁵ (in Ge). By the later, fuller set of those repeats, about one in nine distances between the minima, and one in seven Huang–Rhys factors, moved by 10% or more. Searching 26 crossings in all coordinates changed their barriers by about 20% of their mean, and lowered 5 by over 0.1 eV. In a small cell, VASP's HSE06 repeated 172 sums of the two relaxation energies to 0.3% of their mean in the wider gaps, and to 0.5% in the narrower. In one more it ended in another electronic state, and was 55% higher. A barrier that rests on an extended curve is rough. Searching 61 defects again, with three times the random moves, found a lower state at 7 of their 183 stable charges (4%).", "definitions": "Q is the mass-weighted distance along the straight line from the higher charge's minimum (x = 0) to the lower's (x = 1). A charge's relaxation energy is its energy at the other's structure above its own minimum. Its phonon energy is from the cell's curvature along Q about that minimum, and its Huang–Rhys factor counts the phonons in its relaxation. A barrier on the curves is the least classical energy at which the two states meet, with the carrier at its band's edge. Tunnelling or a crossing off the line can make a real activation energy far lower, and a repulsive centre's field adds to it. Marcus's is (released − λ)²/4λ, for the mean relaxation energy λ, where the two are within twofold. A capture is inverted if it releases more than the final charge's relaxation energy. Light's energies are vertical ones, between the level and that band's edge. They're given where they lie in the gap and both charges keep the carrier on the defect, and don't show that it glows. A width is at half height, for a Gaussian. It takes one vibration along the line for all those in the cell, and so is narrower than they would give wherever soft and stiff ones both take part. A cross-section is for direct capture by many phonons alone, into one final structure, and is the coefficient over √(3kT/m), with the density-of-states mass. It leaves out capture through excited or hydrogen-like states, other vibrations, Auger capture and light, so a real one can be far larger. The carrier is taken to be in its band, though many oxides trap holes by themselves. A host's atom between the sites, with an empty site beside it, has sometimes just swung aside by about 1 Å, with its bonds whole. A small v is a vacancy.", "notes_with_values_in_HSE06_unless_they_name_another_method": ["Some of these results are doubtful; see the notes after them."], "band_gap_eV": {"HSE06": 1.09, "DD-r²SCAN": 1.1, "HISS": 1.35, "r²SCAN": 0.77}, "level_above_valence_band_eV": {"HSE06": 0.11, "DD-r²SCAN": 0.08, "HISS": 0.24, "r²SCAN": -0.02}, "distance_between_the_minima_u½Å": {"HSE06": 2.61, "DD-r²SCAN": 3.84, "HISS": 2.89, "r²SCAN": 3.09}, "longest_move_of_an_atom_Å": {"HSE06": 0.23, "DD-r²SCAN": 0.25, "HISS": 0.18, "r²SCAN": 0.19}, "states": [{"charge": 1, "net_spin_μB": 0, "structure_in_HSE06": "One P lies on a 4-fold site of Ge, with 3 Si at 2.29 to 2.30 Å. A 4-fold site of Si is empty, 2.39 Å from the P.", "relaxation_energy_eV": {"HSE06": 0.12, "DD-r²SCAN": 0.1, "HISS": 0.17, "r²SCAN": 0.07}, "phonon_energy_meV": {"HSE06": 13, "DD-r²SCAN": 9, "HISS": 13, "r²SCAN": 8}, "Huang_Rhys_factor": {"HSE06": 9.5, "DD-r²SCAN": 12.0, "HISS": 13.0, "r²SCAN": 7.8}}, {"charge": 0, "net_spin_μB": 1, "structure_in_HSE06": "One P lies on a 4-fold site of Ge, with 3 Si at 2.29 to 2.30 Å. A 4-fold site of Si is empty, 2.39 Å from the P.", "relaxation_energy_eV": {"HSE06": 0.15, "r²SCAN": 0.07}, "phonon_energy_meV": {"HSE06": 14, "DD-r²SCAN": 9, "HISS": 13, "r²SCAN": 9}, "Huang_Rhys_factor": {"HSE06": 11.0, "DD-r²SCAN": 9.8, "HISS": 10.0, "r²SCAN": 8.1}}], "electron_capture": {"reaction": "P_Ge–v_Si(+1) + e⁻ → P_Ge–v_Si(0)", "centre": "attractive", "energy_released_eV": {"HSE06": 0.98, "DD-r²SCAN": 1.02, "HISS": 1.11, "r²SCAN": 0.79}, "barrier_rests_on_an_extended_curve_in": "HSE06, DD-r²SCAN and r²SCAN", "barrier_on_the_curves_eV": {"HSE06": 1.36, "DD-r²SCAN": 2.47, "HISS": "not found, as the level stops moving", "r²SCAN": "over 2.5"}, "emitted_light_eV": {"HSE06": 0.83, "DD-r²SCAN": 0.93, "HISS": 0.97, "r²SCAN": 0.72}, "its_width_at_0_K_eV": {"HSE06": 0.11}, "absorbed_light_that_frees_the_carrier_eV": {"HISS": 1.27}, "doubts_on_the_cross_section": "In HSE06 the capture releases over three times its relaxation energy, where one vibration gives far too little, and other routes usually take over. An attractive centre often captures much faster through its hydrogen-like states.", "direct_multiphonon_cross_section_at_300_K_cm²": {"HSE06": "under 1e-24"}, "in_HSE06": {"coupling_eV_per_u½Å": 0.012, "coupling_taken_at": "P_Ge–v_Si(+1)", "Sommerfeld_factor_at_300_K": 6.7}}, "hole_capture": {"reaction": "P_Ge–v_Si(0) + h⁺ → P_Ge–v_Si(+1)", "centre": "neutral", "energy_released_eV": {"HSE06": 0.11, "DD-r²SCAN": 0.08, "HISS": 0.24, "r²SCAN": -0.02}, "barrier_rests_on_an_extended_curve_in": "HISS", "barrier_on_the_curves_eV": {"HSE06": 0.0, "DD-r²SCAN": 0.0, "HISS": 0.01, "r²SCAN": 0.03}, "emitted_light_eV": {"HISS": 0.08}, "absorbed_light_that_frees_the_carrier_eV": {"HSE06": 0.26, "DD-r²SCAN": 0.17, "HISS": 0.38, "r²SCAN": 0.05}, "direct_multiphonon_cross_section_at_300_K_cm²": {"HSE06": 3.5e-14, "HISS": 3.9e-14}, "its_range_among_the_hybrids_in_decades": 0.0, "in_HSE06": {"coupling_eV_per_u½Å": 0.02, "coupling_taken_at": "P_Ge–v_Si(+1)", "Sommerfeld_factor_at_300_K": 1.0, "coefficient_at_300_K_cm³_per_s": 6e-07, "cross_section_cm²": {"150 K": 6.8e-14, "450 K": 2.4e-14}, "its_activation_energy_near_300_K_eV": -0.03}}, "agreement_between_methods": {"the_level_lies": {"in the gap's lower half": "HSE06, DD-r²SCAN and HISS", "outside the gap": "r²SCAN"}, "the_lower_barrier_on_the_curves_is": {"the hole's": "HSE06, DD-r²SCAN and r²SCAN"}, "the_electron's_capture_is": {"inverted": "HSE06, DD-r²SCAN, HISS and r²SCAN"}, "the_hole's_capture_is": {"not inverted": "HSE06, DD-r²SCAN and r²SCAN", "inverted": "HISS"}, "range_of_λ_among_the_hybrids_as_percent_of_its_mean": 42}, "atoms_in_HSE06": {"orbital_that_takes_the_carrier": "By Löwdin's projections at x = 0.5 and one k-point, which can make like atoms differ, it has 47% on Ge3 (mostly p), and 17% on the half of the atoms that is furthest from the defect.", "bonds_and_near_distances_that_change_most_Å_from_+1_to_0": ["Ge3–Ge1 3.870 → 3.669", "Ge3–Ge2 3.870 → 3.669", "Ge3–P1 4.092 → 3.898", "Si5–Ge2 2.482 → 2.514", "Ge1–Si4 2.482 → 2.514", "Ge4–Si6 2.441 → 2.413", "Si7–Ge5 2.441 → 2.413", "Ge6–Si8 2.428 → 2.406", "Ge3–Si8 2.372 → 2.391"], "shortest_distances_between_a_vacancy's_neighbours_Å": ["Ge–Ge 3.30 → 3.12 (3.92 in the perfect crystal)", "Ge–P 3.79 → 3.74 (3.92 in the perfect crystal)", "Ge–P 3.79 → 3.75 (3.92 in the perfect crystal)", "Ge–Ge 3.87 → 3.67 (3.92 in the perfect crystal)", "Ge–Ge 3.87 → 3.67 (3.92 in the perfect crystal)", "Ge–P 4.09 → 3.90 (3.92 in the perfect crystal)"], "columns": "atom | place at x = 0, in Å from the defect's middle | move to x = 1, in Å | moments at x = 0 and 1, in μB", "nearest_atoms": ["P1 | 0.69 -0.69 0.70 | 0.00 0.00 -0.01 | 0.00 0.01", "Ge1 | 0.43 1.90 -2.06 | -0.04 -0.08 -0.01 | 0.00 0.03", "Ge2 | -1.90 -0.43 -2.06 | 0.08 0.04 -0.01 | 0.00 0.03", "Si1 | -0.55 -2.06 2.06 | -0.01 0.01 0.00 | 0.00 0.00", "Si2 | 2.06 0.55 2.06 | -0.01 0.01 0.00 | 0.00 0.00", "Si3 | 2.05 -2.05 -0.56 | 0.00 0.00 0.00 | 0.00 0.01", "Ge3 | -2.21 2.21 0.75 | 0.14 -0.14 -0.11 | 0.00 0.42", "Si4 | 1.95 3.32 -0.70 | -0.04 -0.04 -0.01 | 0.00 0.00", "Si5 | -3.32 -1.95 -0.70 | 0.04 0.04 -0.01 | 0.00 0.00", "Si6 | -3.44 0.64 2.07 | 0.01 0.06 0.00 | 0.00 0.05", "Si7 | -0.64 3.44 2.07 | -0.06 -0.01 0.00 | 0.00 0.05", "Si8 | -3.49 3.49 -0.77 | 0.03 -0.03 0.07 | 0.00 0.05", "Ge4 | -4.84 2.09 3.46 | 0.00 -0.01 0.01 | 0.00 0.04", "Ge5 | -2.09 4.84 3.46 | 0.01 0.00 0.01 | 0.00 0.04", "Ge6 | -4.86 4.86 0.70 | 0.01 -0.01 -0.01 | 0.00 0.04"]}, "curves_in_HSE06": {"columns": "x | Q in u½Å | the cell's energy in eV above its own minimum, of P_Ge–v_Si(+1) | of P_Ge–v_Si(0). Brackets mark a point that the curve leaves out, as one charge's electrons are changing their state there or before it, and a dash one that wasn't obtained.", "points": ["-3.85 | -10.08 | 2.588 | –", "-2.90 | -7.58 | 1.412 | –", "-1.99 | -5.21 | 0.628 | –", "-1.05 | -2.75 | 0.160 | (0.443)", "0.00 | 0.00 | 0.000 | 0.150", "0.25 | 0.65 | 0.008 | 0.086", "0.50 | 1.31 | 0.032 | 0.038", "0.75 | 1.96 | 0.070 | 0.010", "1.00 | 2.61 | 0.121 | 0.000", "1.95 | 5.10 | (0.410) | 0.144", "2.93 | 7.67 | – | 0.592", "4.05 | 10.58 | – | 1.430", "5.07 | 13.26 | – | 2.678"]}, "host_crystal": {"primitive_cell_Å": ["2.7734 -2.7734 0.0000", "-2.7734 0.0000 -2.7734", "2.7734 2.7734 0.0000"], "supercell_matrix": [[3, 6, 3], [3, 0, 3], [3, 0, -3]], "nearest_image_Å": 16.6, "means_over_directions_in_HSE06": {"optical_permittivity": 12.37, "static_permittivity": 12.4}, "masses_of_one_band_and_valley_in_HSE06": {"electron": {"density_of_states": 0.33, "harmonic_mean": 0.26}, "hole": {"density_of_states": 0.46, "harmonic_mean": 0.16}}}, "notes_on_the_results": {"notes_with_values_in_HSE06_unless_they_name_another_method": ["In DD-r²SCAN and r²SCAN an atom ended over 0.25 Å from its start, so the values are for another structure than HSE06's.", "In DD-r²SCAN the carrier changes its orbital on the defect between the minima. The curves keep to one orbital, so barriers beyond that change are less sure.", "In HISS the level stops moving along the line before it reaches the conduction band. An excited state, which an extended curve may follow, or other motions could still take it there, so this doesn't show that electrons are captured slowly.", "In HISS and r²SCAN the curves leave out one or more points at or between the minima, from where the energy or slope breaks from their trend, so barriers beyond that are less sure.", "In r²SCAN the level lies outside the gap, so one of the two charges would give up its carrier to a band."]}, "run_times": ["HSE06 relaxation and search for lower electronic states in our DFT code, 3 runs (215 atoms): 37 to 48 s each on one H100.", "HSE06 in our DFT code: both charges' relaxations, the points of both curves, and the searches for lower electronic states (215 atoms): 315 s on one H100.", "HSE06 relaxation of the perfect supercell, and band edges in the primitive cell, in our DFT code (216 atoms): 20 s on one H200.", "HSE06 electron–phonon couplings with the band edges in our DFT code (215 atoms): 124 s on one H100.", "DD-r²SCAN in our DFT code: both charges' relaxations, the points of both curves, and the searches for lower electronic states (215 atoms): 491 s on one H100.", "DD-r²SCAN relaxation of the perfect supercell, and band edges in the primitive cell, in our DFT code (216 atoms): 28 s on one H200.", "HISS in our DFT code: both charges' relaxations, the points of both curves, and the searches for lower electronic states (215 atoms): 398 s on one H100.", "HISS relaxation of the perfect supercell, and band edges in the primitive cell, in our DFT code (216 atoms): 24 s on one H200.", "r²SCAN in our DFT code: both charges' relaxations, the points of both curves, and the searches for lower electronic states (215 atoms): 3,025 s on 32 vCPUs (Intel Xeon 6975P-C).", "r²SCAN relaxation of the perfect supercell, and band edges in the primitive cell, in our DFT code (216 atoms): 45 s on 32 vCPUs (AMD EPYC)."]}